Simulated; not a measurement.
{"formula": "Au7GeBi2", "space_group": "P-4m2", "property": "plasma frequency and Fermi velocity", "method": {"name": "r²SCAN", "program": "The DFT code and BoltzTraP2 26.3.1", "known_error": "In our tests on 28 metals, its plasma frequencies missed the measured ones by 13% in the median and were mostly too high, most of all in the magnets Fe and FeSn, at 1.7 and 2.6 times the measured."}, "notes": ["BoltzTraP2 interpolated the bands from 670 irreducible k-points. The sums over the Fermi surface are at 300 K, without spin–orbit coupling. The plasma frequency is Drude's, unscreened. All electrons are taken to have one mean free path λ, which isn't calculated. Correlations that make electrons heavier are left out."], "values": {"plasma_frequency_eV": 4.15, "rms_fermi_velocity_1e5_m_per_s": 6.05, "resistivity_times_mean_free_path_1e-16_ohm_m2": 18.5, "lowest_plasma_frequency_eV": 2.71, "highest_plasma_frequency_eV": 4.7, "resistivity_times_mean_free_path_along_best_axis_1e-16_ohm_m2": 14.8, "resistivity_times_mean_free_path_along_worst_axis_1e-16_ohm_m2": 36.2}, "structure": {"cell": {"a": 3.921, "c": 13.663}, "sites": [["Au", "1a", 0, 0, 0], ["Au", "1b", 0.5, 0.5, 0], ["Au", "1c", 0.5, 0.5, 0.5], ["Au", "2g", 0, 0.5, 0.1507], ["Au", "2g", 0, 0.5, 0.3528], ["Ge", "1d", 0, 0, 0.5], ["Bi", "2g", 0, 0.5, 0.7506]], "relaxed_in": "r²SCAN", "starting_structure": "a calculated one from the Alexandria database"}, "ground_state": {"method": "r²SCAN", "program": "dft", "energy_above_hull_meV_per_atom": 105, "magnetic_order": "none"}, "notes_on_the_results": {"notes": ["The plasma frequency is 4.70 eV in the ab plane and 2.71 along c, with a root mean square of 4.15. On their own k-mesh, these sums have 0.38 states per eV and atom at the Fermi level.", "The resistivity times λ is 14.8 × 10⁻¹⁶ Ω m² in the ab plane and 36.2 along c, with a harmonic mean of 18.5."]}, "run_times": {"this_property": ["r²SCAN single point with band energies (10 atoms, 196 k-points, bands at 56 k-points): 41 s on 4 vCPUs (Intel Xeon).", "r²SCAN single point with band energies, 6 runs (10 atoms, 196 k-points): from 20 s (bands at 110 k-points) to 61 s (bands at 320 k-points) on 16 vCPUs (Intel Xeon), summing to 4.5 min.", "BoltzTraP2, band interpolation and Boltzmann transport, 4 runs (10 atoms, 9 bands): from 6 s (56 irreducible k-points) to 9 s (670 irreducible k-points) on 4 vCPUs (AMD EPYC), summing to 31 s.", "Together these used 76 vCPU-minutes."]}}